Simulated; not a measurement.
{"formula": "PbAl(OH)2F3", "space_group": "P-1", "property": "refractive index and optical absorption", "method": {"name": "r²SCAN with spin–orbit coupling, by independent particles, with the shift that would give HSE06's gap without the coupling, and without excitons, local fields or phonons", "program": "dft", "known_error": "In our tests it missed 15 measured gaps of compounds of Tl, Pb or Bi by 0.4 eV on average, mostly too low, and eight refractive indices were 4% too high."}, "notes": ["Each transition is smeared by 0.1 eV, which limits how well an onset is placed.", "Local fields would lower the index and the absorption most for light polarised perpendicular to its layers. In our tests on four layered semiconductors, that index less the one within the layers was 0.2 to 0.6 too high, so a large birefringence may be half the real one, and a small one many times too small or of the wrong sign.", "In our tests on five halides of Tl or Pb, HSE06's gap with the coupling was 0.4 to 1.0 eV narrower than the measured one.", "The remaining notes are on the crystal's structure and ground state.", "The gap in r²SCAN+rVV10 is typically 20 to 30% too narrow, by our tests.", "With spin–orbit coupling a gap in r²SCAN+rVV10 is usually too narrow, so it needn't be nearer the real one than the gap without."], "values": {"refractive_index_at_long_wavelengths": 1.71, "electronic_permittivity": 2.94, "refractive_index_at_589_nm": 1.74, "refractive_index_at_589_nm_by_polarisation": {"at 7° from a": 1.72, "at 5° from c": 1.74, "nearly perpendicular to the ac plane": 1.75}, "birefringence_at_long_wavelengths": 0.022, "birefringence_at_589_nm": 0.026, "abbe_number": 39, "onset_of_direct_absorption_at_1_per_μm_eV": 5.67, "onset_above_band_gap_eV": 0.21, "onset_of_direct_absorption_at_10_per_μm_eV": 5.93, "direct_absorption_at_589_nm_per_μm": 0, "efficiency_of_an_ideal_solar_cell_0.5_μm_thick_by_direct_absorption_percent": 0.0}, "measured": ["Measured: refractive index 1.682 (at 589 nm, middle principal value, optical mineralogy).", "Measured: refractive index 1.691 (artroeite, single crystal, at 589 nm, greatest principal value).", "Measured: refractive index 1.629 (at 589 nm, least principal value, optical mineralogy)."], "structure": {"cell": {"a": 5.047, "b": 6.154, "c": 6.784, "alpha": 104.53, "beta": 90.45, "gamma": 107.56}, "sites": [["Pb", "2i", 0.2034, 0.3164, 0.1913], ["Al", "2i", 0.1622, 0.1884, 0.6726], ["O", "2i", 0.0975, 0.8573, 0.5501], ["O", "2i", 0.0996, 0.8962, 0.1417], ["H", "2i", 0.2668, 0.8116, 0.5286], ["H", "2i", 0.2735, 0.8576, 0.1434], ["F", "2i", 0.2016, 0.4966, 0.773], ["F", "2i", 0.4233, 0.2002, 0.8625], ["F", "2i", 0.4388, 0.259, 0.5071]], "relaxed_in": "r²SCAN+rVV10", "starting_structure": "a measured one from the Crystallography Open Database"}, "ground_state": {"method": "r²SCAN+rVV10", "program": "dft", "energy_above_hull_meV_per_atom": 0, "magnetic_order": "none"}, "notes_on_the_results": {"notes": ["Every transition is moved up by 0.83 eV, which without the coupling would make the least direct gap 6.13 eV, as in HSE06. The coupling narrows r²SCAN's least direct gap by 0.46 eV, to 4.84 eV, which the shift makes 5.67 eV. It narrows r²SCAN's band gap by 0.46 eV, and the same change turns the 5.93 eV in HSE06 into 5.46 eV.", "Some polarisation reaches 1 per μm at 5.67 eV, and at 5.75 eV all of them do, a spread of 0.08 eV. The first polarisation lies at 37° from a and the last at 29° from c, 89° apart.", "Up to 13 eV, the mean ε₂, smoothed, has peaks of 3.2 at 6.3 eV, 3.3 at 7.9 eV and 3.6 at 8.7 eV.", "Without the coupling, by the same functional and shift, absorption would reach 1 per μm at 6.30 eV, which is 0.37 eV above its band gap of 5.93 eV; the spread between polarisations would be 0.25 eV; the index at 589 nm would be 1.72; the Abbe number would be 45.4; a film's efficiency would be 0.0%."]}, "run_times": {"this_property": ["r²SCAN single point (18 atoms, 60 k-points): 12 s on 4 vCPUs (AMD EPYC).", "r²SCAN single point (18 atoms, 216 k-points): 19 s on 16 vCPUs (Intel Xeon).", "r²SCAN single point with band energies, 3 runs (18 atoms, 60 k-points): from 6 s (bands at 30 k-points) to 12 s (bands at 190 k-points) on 16 vCPUs (AMD EPYC), summing to 24 s.", "HSE06 single point with band energies (18 atoms, 36 k-points, bands at 7 k-points): 19 s on 16 vCPUs (AMD EPYC).", "r²SCAN+SOC single point with band energies (18 atoms, 60 k-points, with a search for the band edges over many further k-points): 14 s on 16 vCPUs (AMD EPYC).", "r²SCAN+SOC single point with independent-particle optics (18 atoms, 140 k-points, 1,120-point k-mesh for the optics, 94 empty bands): 51 min on 16 vCPUs (AMD EPYC).", "r²SCAN single point with independent-particle optics, 2 runs (18 atoms, 47 empty bands): 66 s (100 k-points) and 1.9 min (140 k-points, 1,120-point k-mesh for the optics) on 16 vCPUs (AMD EPYC).", "Together these used 15 vCPU-hours."]}}